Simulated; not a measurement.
{"material": "amorphous SiO₂/largely crystalline HfO₂ with an oxide layer of 75% Y and 25% Ga", "family": "dipole layers between amorphous silica and largely crystalline hafnia", "design": {"dopant": "Ga", "codopant": "Y", "share": 75}, "added_cations_1e14_per_cm2": {"Ga": 1.81, "Y": 5.44}, "method": "Learned potentials made this structure. NEP89 quenched the two films, and PET-MAD relaxed them, and then, with every mass set to 25 u, melted the middle of the stack at 5000 K, held it at 3200 K for 4.5 ps, cooled it to 1400 K in 9 ps and then to 100 K, and relaxed it. r²SCAN at 500 eV (PAW, Γ point, dipole correction) then relaxed it for up to 12 steps, towards 0.12 eV/Å. Atoms tagged 0 stayed where the potentials put them, and those tagged 2 moved as one body. The undoped stacks' and crystalline oxides' values were calculated beforehand in the DFT code, with the same PAW files. A threshold shift is the vacuum step of a blank, which is the same stack with a layer of HfO₂, less this stack's.", "check_against_measurements": "This method missed its check: for six elements, differences between mean shifts were 0.32 V off, where 0.25 was allowed and predicting no change gives 0.44. That supports a large change's direction, and not its size. The other quantities are unchecked. No measured shift was compared for Ga. Measured with Y alone, in other stacks: −0.14 V for 0.1 nm of its oxide, and −0.22 V for 0.7 nm (Zheng et al., IEEE Transactions on Electron Devices, 2022).", "limits": "There is no silicon channel, gate metal or fixed charge, and the layer was put at the interface by hand. The potentials have no explicit long-range electrostatics. PET-MAD's energies favour large dipoles more than r²SCAN's do, so it probably exaggerates differences between layers. The slab's free faces can set its gap. The melt's height is fixed by an assumed volume for each oxide, which the added thickness mostly repeats.", "note": "This is one small glass. Its step scatters from glass to glass by 0.6 to 1.2 V, depending on the layer, so only the mean of many is a prediction. A state's shares are as the DFT code divides it among the atoms, and another division would give other shares.", "zero_of_the_shifts": "The blank only adds HfO₂ to HfO₂, which should shift nothing, yet its vacuum step lies 0.26 ± 0.05 V from that of the stack with no layer, for an unknown cause. So the zero of these shifts is unsure by about that much, and those from the blank were mostly more negative than the measured ones. This layer's mean shift is negative from the blank and positive from the stack with no layer, so the calculation doesn't show which way it moves a threshold.", "threshold_shift_of_all_cells_V": {"mean": -0.229, "standard_error": 0.067, "cells": 128, "mean_from_the_stack_with_no_layer": 0.036}, "r2SCAN": {"vacuum_step_hafnia_less_silica_eV": 0.5, "slab_gap_eV": 3.487, "highest_filled_state_shares": {"Si": 0.0, "O": 0.95, "Hf": 0.05, "Y": 0.0, "Ga": 0.0}, "lowest_empty_state_shares": {"Si": 0.15, "O": 0.59, "Hf": 0.19, "Y": 0.04, "Ga": 0.03}, "threshold_shift_V": -2.366, "largest_force_left_eV_per_angstrom": 0.09, "dopants": {"Ga": {"effective_coordination_number": 4.43, "oxygen_bond_angstrom": 1.908, "share_of_its_oxygens_on_Si": 0.7, "share_of_its_oxygens_on_Hf": 0.4}, "Y": {"effective_coordination_number": 5.16, "oxygen_bond_angstrom": 2.249, "share_of_its_oxygens_on_Si": 0.63, "share_of_its_oxygens_on_Hf": 0.52}}, "Si_O_Si_bridges": 38, "oxygens_on_one_Si": 20, "O_O_bonds": 0}, "structure_from_the_learned_potentials": {"cell_angstrom": [10.5, 10.5, 29.0], "elements": "Si O O O O Si O Si O O O O O O O O Si O O O O Si Si O Si Si Si Si O O O O O O O O O Si O O O Si Si O O O Si O Si Si Si Si O O Si O O O O O O O Si Si O O Si Si O Si O O O O O O O Hf O O O O O O Hf Hf Hf Hf Hf Hf Hf O O Hf Hf Hf Hf Hf Hf Hf Hf Hf Hf O O O O O Hf O O O Hf O O Hf O O O O O O O O O O O O O Hf O O Hf O O O O O Hf O O O O O Y O O O O O O Y Y O Y O Ga O Y Ga O Y O O", "tags": "00000110011001011111111110001000100000011011111001110100100101001111111022111212111212111222212111111221221221112122111222122212221122221112211211111111111111111111", "positions_angstrom": [[9.438, 1.567, 7.33], [3.667, 6.087, 7.49], [10.252, 8.343, 5.71], [7.912, 2.169, 7.483], [0.241, 3.894, 8.611], [4.193, 2.448, 16.727], [3.47, 2.404, 18.229], [0.986, 3.529, 7.238], [6.335, 0.138, 7.245], [1.576, 3.574, 12.569], [7.641, 7.917, 10.236], [3.45, 8.221, 9.013], [4.907, 9.695, 5.353], [1.83, 2.242, 10.306], [9.073, 8.654, 8.209], [8.489, 0.997, 13.019], [5.305, 8.862, 14.626], [9.571, 4.162, 13.379], [3.232, 7.448, 17.651], [2.583, 8.306, 12.262], [5.31, 0.716, 11.429], [0.325, 4.659, 12.518], [8.192, 8.694, 14.307], [7.701, 7.127, 14.577], [9.705, 4.718, 9.545], [6.342, 1.71, 7.6], [2.511, 9.424, 8.423], [1.383, 8.343, 5.913], [2.29, 0.145, 15.43], [2.467, 2.821, 7.36], [5.47, 8.047, 7.293], [5.261, 2.635, 6.784], [8.345, 3.828, 9.752], [9.355, 0.16, 6.55], [1.267, 4.969, 6.564], [10.402, 2.577, 6.474], [9.43, 6.233, 8.95], [3.481, 10.419, 5.765], [10.253, 1.352, 8.724], [1.827, 10.273, 9.648], [5.405, 6.629, 9.562], [2.72, 5.62, 6.243], [6.496, 6.35, 13.75], [8.045, 1.119, 10.27], [6.083, 2.287, 9.116], [0.952, 6.044, 13.101], [2.507, 2.526, 11.764], [7.583, 8.795, 5.964], [6.082, 9.27, 6.429], [5.282, 2.219, 12.072], [6.222, 7.3, 10.808], [9.149, 7.725, 9.506], [2.229, 6.995, 5.479], [4.011, 3.128, 11.597], [9.071, 9.065, 6.621], [2.196, 9.582, 5.194], [3.254, 2.767, 15.414], [1.453, 8.596, 7.519], [3.56, 4.339, 5.577], [10.407, 4.934, 10.979], [3.37, 10.364, 7.405], [0.081, 0.836, 11.46], [4.518, 7.212, 8.302], [3.714, 2.834, 6.264], [10.242, 5.976, 16.14], [10.25, 8.239, 10.507], [10.122, 0.865, 13.077], [7.371, 2.552, 10.103], [6.396, 4.897, 14.405], [0.761, 1.051, 9.985], [6.674, 2.986, 11.578], [3.457, 1.497, 5.334], [0.245, 9.777, 21.779], [3.75, 2.003, 21.987], [2.042, 7.801, 15.582], [9.328, 0.495, 19.195], [2.262, 5.79, 19.316], [7.248, 0.531, 23.368], [5.04, 2.916, 20.21], [7.244, 9.777, 21.781], [0.916, 9.567, 17.453], [4.934, 5.811, 19.38], [1.957, 3.2, 20.191], [5.496, 6.938, 23.799], [6.813, 6.668, 19.326], [3.748, 0.529, 23.366], [7.577, 9.983, 19.648], [3.662, 7.573, 19.548], [0.374, 0.152, 15.814], [1.996, 8.368, 22.264], [8.997, 3.121, 22.283], [8.995, 4.495, 23.752], [1.998, 1.681, 23.803], [10.406, 5.21, 19.786], [5.497, 8.368, 22.263], [0.37, 9.433, 19.496], [0.314, 2.146, 19.068], [3.139, 9.355, 16.834], [3.75, 9.765, 11.891], [3.668, 4.179, 19.564], [3.97, 0.962, 19.8], [7.246, 5.788, 23.378], [3.746, 5.788, 23.377], [5.554, 8.157, 20.185], [8.996, 6.937, 23.798], [5.495, 9.742, 23.73], [4.941, 8.769, 16.135], [1.994, 4.495, 23.752], [5.498, 3.12, 22.284], [7.086, 5.965, 17.388], [5.426, 2.063, 13.671], [1.545, 0.647, 19.68], [0.246, 5.787, 23.376], [0.083, 7.208, 18.51], [3.744, 4.528, 21.798], [0.247, 0.531, 23.366], [9.076, 8.669, 20.255], [5.841, 0.471, 19.635], [0.205, 1.776, 17.026], [0.245, 4.529, 21.797], [5.496, 4.496, 23.752], [7.247, 4.53, 21.797], [1.941, 8.354, 20.227], [0.247, 2.006, 21.988], [8.999, 9.74, 23.731], [1.995, 6.937, 23.797], [6.751, 9.48, 14.194], [3.747, 7.251, 21.982], [0.246, 7.251, 21.98], [8.997, 8.367, 22.264], [8.586, 5.917, 19.696], [9.501, 3.306, 20.073], [1.998, 3.12, 22.283], [8.998, 1.68, 23.805], [7.246, 7.251, 21.98], [7.248, 2.006, 21.989], [9.104, 9.144, 15.56], [7.382, 8.43, 18.367], [1.506, 6.343, 17.26], [5.499, 1.68, 23.806], [1.998, 9.742, 23.732], [5.33, 3.58, 16.958], [2.796, 1.094, 12.558], [3.742, 9.776, 21.778], [0.066, 3.779, 15.866], [8.238, 3.482, 15.874], [0.28, 10.009, 13.682], [4.598, 0.895, 16.35], [0.434, 4.255, 18.096], [3.664, 9.73, 18.726], [6.571, 6.342, 12.099], [0.43, 8.144, 12.488], [2.792, 6.334, 14.351], [8.712, 8.682, 12.794], [7.756, 2.999, 13.841], [5.463, 8.639, 11.356], [3.752, 1.179, 14.586], [4.308, 9.863, 13.802], [7.378, 10.134, 11.595], [6.794, 4.469, 16.407], [5.135, 7.284, 14.039], [8.896, 7.31, 17.032], [2.158, 5.051, 15.876], [10.483, 1.83, 14.355]]}, "structure_after_r2SCAN": {"cell_angstrom": [10.5, 10.5, 29.0], "elements": "Si O O O O Si O Si O O O O O O O O Si O O O O Si Si O Si Si Si Si O O O O O O O O O Si O O O Si Si O O O Si O Si Si Si Si O O Si O O O O O O O Si Si O O Si Si O Si O O O O O O O Hf O O O O O O Hf Hf Hf Hf Hf Hf Hf O O Hf Hf Hf Hf Hf Hf Hf Hf Hf Hf O O O O O Hf O O O Hf O O Hf O O O O O O O O O O O O O Hf O O Hf O O O O O Hf O O O O O Y O O O O O O Y Y O Y O Ga O Y Ga O Y O O", "tags": "00000110011001011111111110001000100000011011111001110100100101001111111022111212111212111222212111111221221221112122111222122212221122221112211211111111111111111111", "positions_angstrom": [[9.438, 1.567, 7.33], [3.667, 6.087, 7.49], [10.252, 8.343, 5.71], [7.912, 2.169, 7.483], [0.241, 3.894, 8.611], [4.006, 2.326, 16.49], [3.194, 2.193, 17.936], [0.986, 3.529, 7.238], [6.335, 0.138, 7.245], [1.512, 3.447, 12.53], [7.614, 7.866, 10.165], [3.45, 8.221, 9.013], [4.907, 9.695, 5.353], [1.836, 2.228, 10.242], [9.073, 8.654, 8.209], [8.393, 0.842, 12.886], [5.154, 8.703, 14.432], [9.496, 4.054, 13.325], [3.011, 7.181, 17.409], [2.459, 8.283, 11.894], [5.256, 0.661, 11.228], [0.269, 4.537, 12.489], [8.059, 8.549, 14.157], [7.573, 6.982, 14.446], [9.68, 4.711, 9.525], [6.342, 1.71, 7.6], [2.511, 9.424, 8.423], [1.383, 8.343, 5.913], [2.166, -0.004, 15.299], [2.467, 2.821, 7.36], [5.47, 8.047, 7.293], [5.261, 2.635, 6.784], [8.32, 3.814, 9.688], [9.355, 0.16, 6.55], [1.267, 4.969, 6.564], [10.402, 2.577, 6.474], [9.43, 6.233, 8.95], [3.481, 10.419, 5.765], [10.253, 1.352, 8.724], [1.847, 10.271, 9.64], [5.394, 6.552, 9.503], [2.72, 5.62, 6.243], [6.383, 6.198, 13.621], [8.014, 1.082, 10.172], [6.055, 2.297, 9.086], [0.975, 5.878, 13.061], [2.49, 2.457, 11.72], [7.583, 8.795, 5.964], [6.082, 9.27, 6.429], [5.256, 2.126, 11.953], [6.213, 7.223, 10.743], [9.155, 7.719, 9.511], [2.229, 6.995, 5.479], [3.985, 3.082, 11.563], [9.071, 9.065, 6.621], [2.196, 9.582, 5.194], [3.164, 2.637, 15.103], [1.453, 8.596, 7.519], [3.56, 4.339, 5.577], [10.361, 4.878, 10.964], [3.37, 10.364, 7.405], [0.043, 0.849, 11.399], [4.518, 7.212, 8.302], [3.714, 2.834, 6.264], [10.024, 5.856, 15.932], [10.236, 8.225, 10.526], [10.023, 0.759, 12.975], [7.363, 2.53, 10.054], [6.232, 4.74, 14.244], [0.762, 1.046, 9.965], [6.646, 2.937, 11.504], [3.457, 1.497, 5.334], [-0.048, 9.568, 21.514], [3.456, 1.794, 21.722], [1.933, 7.548, 15.253], [9.07, 0.298, 18.944], [1.982, 5.6, 19.107], [6.955, 0.322, 23.102], [4.739, 2.713, 19.94], [6.951, 9.568, 21.515], [0.739, 9.305, 17.212], [4.667, 5.614, 19.162], [1.687, 2.986, 19.919], [5.203, 6.729, 23.533], [6.521, 6.508, 19.095], [3.454, 0.321, 23.101], [7.285, 9.814, 19.395], [3.391, 7.372, 19.33], [0.23, 0.002, 15.683], [1.703, 8.159, 21.998], [8.704, 2.913, 22.018], [8.702, 4.287, 23.487], [1.705, 1.472, 23.538], [10.102, 5.035, 19.581], [5.204, 8.159, 21.998], [0.08, 9.209, 19.27], [0.047, 1.942, 18.898], [2.921, 9.072, 16.606], [3.678, 9.682, 11.662], [3.407, 3.976, 19.267], [3.663, 0.756, 19.55], [6.953, 5.579, 23.112], [3.453, 5.579, 23.112], [5.271, 7.978, 19.929], [8.703, 6.728, 23.533], [5.202, 9.533, 23.465], [4.774, 8.632, 15.938], [1.701, 4.287, 23.487], [5.205, 2.911, 22.019], [6.806, 5.842, 17.147], [5.454, 1.892, 13.528], [1.283, 0.42, 19.441], [-0.047, 5.578, 23.111], [-0.183, 7.054, 18.332], [3.452, 4.319, 21.533], [-0.046, 0.322, 23.101], [8.764, 8.468, 19.991], [5.534, 0.268, 19.415], [0.018, 1.608, 16.866], [-0.048, 4.32, 21.531], [5.203, 4.287, 23.486], [6.954, 4.321, 21.532], [1.663, 8.158, 19.971], [-0.046, 1.797, 21.722], [8.706, 9.532, 23.466], [1.702, 6.728, 23.531], [6.611, 9.313, 14.009], [3.454, 7.042, 21.716], [-0.048, 7.042, 21.714], [8.704, 8.158, 21.998], [8.298, 5.744, 19.402], [9.202, 3.119, 19.837], [1.705, 2.911, 22.018], [8.704, 1.471, 23.54], [6.953, 7.042, 21.715], [6.956, 1.797, 21.724], [8.951, 9.009, 15.413], [7.089, 8.274, 18.114], [1.225, 6.158, 17.11], [5.206, 1.471, 23.54], [1.705, 9.534, 23.466], [5.009, 3.568, 16.834], [2.766, 1.003, 12.448], [3.449, 9.567, 21.513], [-0.17, 3.631, 15.736], [8.006, 3.307, 15.775], [0.199, 9.914, 13.563], [4.574, 0.839, 16.109], [0.133, 4.123, 17.9], [3.408, 9.494, 18.476], [6.541, 6.212, 11.979], [0.429, 7.986, 12.542], [2.785, 5.902, 14.349], [8.641, 8.548, 12.675], [7.646, 2.822, 13.742], [5.433, 8.553, 11.261], [3.653, 0.981, 14.414], [4.177, 9.706, 13.596], [7.323, 10.038, 11.463], [6.553, 4.301, 16.257], [5.012, 7.119, 13.862], [8.634, 7.138, 16.865], [1.931, 4.767, 15.857], [10.305, 1.724, 14.252]]}, "run_times": ["melt and quench of 2 cells with the learned potential PET-MAD, 64 runs (164 atoms): 2,831 to 5,038 s each on 4 vCPUs (AMD EPYC, Intel Xeon).", "r²SCAN relaxation, 128 runs (164 atoms): 103 to 878 s each on 16 vCPUs (AMD EPYC, Intel Xeon).", "HSE06 single point, 4 runs (164 atoms): 434 to 702 s each on 16 vCPUs (AMD EPYC, Intel Xeon)."]}